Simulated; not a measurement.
{"material": "amorphous SiO₂/largely crystalline HfO₂ with an oxide layer of 50% Ba and 50% Y, at 3.6×10¹⁴ cations/cm²", "family": "thinner and thicker dipole layers between amorphous silica and largely crystalline hafnia", "design": {"dopant": "Y", "codopant": "Ba", "share": 50, "cations": 4}, "added_cations_1e14_per_cm2": {"Ba": 1.81, "Y": 1.81}, "method": "Learned potentials made this structure. NEP89 quenched the two films, and PET-MAD relaxed them, and then, with every mass set to 25 u, melted the middle of the stack at 5000 K, held it at 3200 K for 4.5 ps, cooled it to 1400 K in 9 ps and then to 100 K, and relaxed it. r²SCAN at 500 eV (PAW, Γ point, dipole correction) then relaxed it for up to 12 steps, towards 0.12 eV/Å. Atoms tagged 0 stayed where the potentials put them, and those tagged 2 moved as one body. The undoped stacks' and crystalline oxides' values were calculated beforehand in the DFT code, with the same PAW files. A threshold shift is the vacuum step of a blank, which is the same stack with a layer of HfO₂, less this stack's. The blank's layer has as many cations as this one. What HSE06 adds to the blank is taken from a blank with eight. No cell was tested for whether bonds still join the silica to the hafnia.", "check_against_measurements": "At this dose the method failed its check. With La, Al and Y, mean shifts from the blank were 0.165 V off, where predicting no shift gives 0.166, though the three came out in the measured order. From the stack with no layer, which wasn't the check's zero, they were 0.05 V off. The measured values were interpolated or scaled from other doses, and the other elements and quantities are unchecked at this one. No measured shift was compared for Ba. Measured with Y alone, in other stacks: −0.14 V for 0.1 nm of its oxide, and −0.22 V for 0.7 nm (Zheng et al., IEEE Transactions on Electron Devices, 2022).", "limits": "There is no silicon channel, gate metal or fixed charge, and the layer was put at the interface by hand. The potentials have no explicit long-range electrostatics. PET-MAD's energies favour large dipoles more than r²SCAN's do, so it probably exaggerates differences between layers. The slab's free faces can set its gap. The melt's height is fixed by an assumed volume for each oxide, which the added thickness mostly repeats.", "note": "This is one small glass. Its step scatters from glass to glass by 0.6 to 1.2 V, depending on the layer, so only the mean of many is a prediction. A state's shares are as the DFT code divides it among the atoms, and another division would give other shares.", "zero_of_the_shifts": "The blank only adds HfO₂ to HfO₂, which should shift nothing, yet its vacuum step lies 0.21 ± 0.05 V from that of the stack with no layer, for an unknown cause. So the zero of these shifts is unsure by about that much, and those from the blank were mostly more negative than the measured ones.", "threshold_shift_of_all_cells_V": {"mean": -0.535, "standard_error": 0.074, "cells": 128, "mean_from_the_stack_with_no_layer": -0.322}, "r2SCAN": {"vacuum_step_hafnia_less_silica_eV": 0.144, "slab_gap_eV": 3.628, "highest_filled_state_shares": {"Si": 0.0, "O": 0.95, "Hf": 0.05, "Ba": 0.0, "Y": 0.0}, "lowest_empty_state_shares": {"Si": 0.0, "O": 0.4, "Hf": 0.59, "Ba": 0.0, "Y": 0.0}, "threshold_shift_V": -2.313, "largest_force_left_eV_per_angstrom": 0.108, "dopants": {"Ba": {"effective_coordination_number": 5.71, "oxygen_bond_angstrom": 2.672, "share_of_its_oxygens_on_Si": 0.58, "share_of_its_oxygens_on_Hf": 0.67}, "Y": {"effective_coordination_number": 5.01, "oxygen_bond_angstrom": 2.226, "share_of_its_oxygens_on_Si": 0.45, "share_of_its_oxygens_on_Hf": 0.64}}, "Si_O_Si_bridges": 43, "oxygens_on_one_Si": 10, "O_O_bonds": 0}, "structure_from_the_learned_potentials": {"cell_angstrom": [10.5, 10.5, 28.0], "elements": "Si Si O O Si O Si O Si Si O O O O O O Si O O Si O O Si O O O O O Si O O O O Si O O Si Si O O Si O Si Si O O Si Si O O O O O O Si O O O O O O O Si O O Si O Si Si O O Si O O O O O O Hf O Hf O O O Hf O O O O O O O Hf O O Hf O O O Hf O Hf Hf Hf Hf O Hf O Hf Hf O Hf O O O O O Hf O O Hf Hf O O Hf Hf O O O O O O O O O Hf Hf O O O Hf O Hf Hf O O O O Ba Ba Y Y O", "tags": "010100001110000111011110010011111110011000011100010101100011100111101110222111122111211111221222111121221221211221212112212121111211122211211112111111111", "positions_angstrom": [[4.026, 0.804, 5.973], [8.591, 1.759, 11.297], [7.85, 9.579, 5.127], [8.0, 5.586, 9.812], [6.425, 9.243, 5.885], [7.815, 1.216, 8.341], [9.622, 6.257, 5.802], [5.628, 2.714, 8.621], [3.728, 8.626, 11.874], [3.033, 2.309, 10.629], [9.536, 5.602, 12.029], [0.784, 2.546, 5.282], [5.471, 4.987, 5.334], [0.204, 5.222, 5.102], [9.85, 6.064, 7.421], [6.167, 7.572, 9.3], [6.395, 1.44, 9.299], [5.231, 8.632, 11.225], [6.724, 6.075, 7.394], [6.685, 6.1, 8.999], [10.427, 4.6, 9.642], [4.512, 1.855, 10.892], [9.184, 4.833, 10.673], [9.876, 7.841, 5.456], [8.093, 5.905, 5.293], [1.957, 9.539, 8.888], [2.8, 4.302, 5.222], [1.184, 4.244, 7.295], [6.172, 9.046, 9.958], [5.593, 0.003, 9.44], [1.361, 6.67, 8.849], [2.128, 1.679, 9.436], [9.6, 0.704, 10.539], [4.612, 3.964, 8.926], [5.502, 5.134, 9.61], [3.598, 0.368, 7.507], [8.024, 10.09, 8.251], [1.526, 8.14, 9.615], [3.607, 7.738, 13.191], [4.524, 2.376, 5.817], [1.084, 0.961, 5.586], [5.212, 10.276, 5.501], [9.383, 9.387, 5.697], [8.046, 10.236, 13.285], [8.927, 3.297, 11.111], [2.179, 1.991, 12.005], [1.238, 4.073, 5.683], [2.177, 0.593, 8.295], [4.113, 4.438, 7.474], [4.274, 8.946, 15.983], [6.049, 7.687, 5.486], [2.671, 7.959, 10.785], [2.629, 0.649, 5.105], [7.813, 9.402, 9.747], [1.713, 4.463, 15.171], [6.734, 9.429, 7.487], [9.28, 9.691, 7.302], [1.032, 0.646, 7.173], [7.04, 1.671, 10.786], [3.337, 3.828, 9.983], [0.051, 8.537, 10.268], [10.432, 10.447, 5.004], [4.257, 4.004, 5.917], [1.235, 5.782, 14.289], [8.516, 1.271, 12.837], [10.065, 9.771, 11.197], [8.978, 9.259, 12.304], [0.467, 5.274, 8.315], [2.112, 0.487, 12.702], [8.48, 9.98, 14.799], [0.855, 10.156, 12.112], [6.55, 6.152, 5.8], [5.517, 9.92, 22.184], [7.983, 8.501, 20.842], [2.968, 10.044, 22.297], [0.254, 3.766, 15.342], [9.93, 6.335, 17.854], [0.264, 1.442, 20.244], [3.504, 5.066, 18.286], [10.49, 10.072, 22.34], [9.819, 1.497, 21.987], [4.798, 3.479, 17.394], [0.218, 8.218, 20.236], [8.084, 4.698, 16.838], [9.586, 4.835, 21.854], [4.618, 0.251, 17.714], [2.824, 3.611, 14.359], [9.439, 8.682, 17.074], [7.192, 1.694, 16.527], [7.35, 3.032, 19.036], [3.079, 6.701, 22.225], [8.007, 4.649, 20.67], [3.458, 0.308, 15.926], [0.583, 3.16, 22.134], [8.452, 6.527, 22.315], [6.739, 10.105, 20.614], [2.058, 3.254, 18.642], [2.589, 5.014, 16.444], [5.244, 5.268, 20.121], [4.656, 3.634, 15.198], [5.547, 1.445, 20.378], [8.148, 10.253, 16.804], [4.222, 8.383, 21.736], [1.912, 3.156, 20.608], [9.664, 5.125, 13.996], [2.735, 8.41, 20.321], [1.624, 10.107, 20.691], [4.864, 5.549, 14.837], [4.274, 1.197, 21.988], [0.807, 1.596, 18.034], [1.954, 6.517, 18.629], [9.644, 8.176, 21.892], [0.392, 6.587, 22.196], [5.396, 8.552, 19.934], [2.812, 4.948, 20.381], [2.115, 1.49, 16.66], [5.8, 1.887, 22.996], [5.968, 1.939, 18.213], [7.542, 6.424, 18.831], [8.67, 3.107, 22.696], [6.948, 6.475, 20.798], [8.836, 4.611, 18.758], [8.058, 1.017, 21.266], [0.063, 4.881, 20.151], [4.342, 5.084, 21.89], [5.194, 8.708, 17.797], [3.464, 10.232, 12.133], [7.087, 10.477, 18.598], [4.647, 1.463, 14.936], [3.498, 3.161, 22.059], [9.743, 0.996, 16.774], [4.42, 6.784, 17.624], [9.945, 3.185, 17.914], [5.571, 6.913, 22.172], [2.752, 1.292, 20.467], [1.706, 6.611, 20.627], [8.262, 6.867, 16.893], [1.677, 8.157, 16.332], [6.03, 4.44, 22.676], [1.202, 10.063, 18.631], [0.695, 8.044, 17.978], [8.451, 3.66, 14.348], [8.841, 2.92, 16.153], [6.859, 2.954, 21.756], [8.909, 6.639, 14.951], [6.512, 10.088, 13.02], [2.104, 0.231, 14.265], [6.896, 8.453, 16.824], [0.228, 8.552, 14.389], [4.473, 5.366, 12.287], [5.388, 1.372, 12.813], [3.447, 7.053, 15.437], [5.543, 3.397, 13.43]]}, "structure_after_r2SCAN": {"cell_angstrom": [10.5, 10.5, 28.0], "elements": "Si Si O O Si O Si O Si Si O O O O O O Si O O Si O O Si O O O O O Si O O O O Si O O Si Si O O Si O Si Si O O Si Si O O O O O O Si O O O O O O O Si O O Si O Si Si O O Si O O O O O O Hf O Hf O O O Hf O O O O O O O Hf O O Hf O O O Hf O Hf Hf Hf Hf O Hf O Hf Hf O Hf O O O O O Hf O O Hf Hf O O Hf Hf O O O O O O O O O Hf Hf O O O Hf O Hf Hf O O O O Ba Ba Y Y O", "tags": "010100001110000111011110010011111110011000011100010101100011100111101110222111122111211111221222111121221221211221212112212121111211122211211112111111111", "positions_angstrom": [[4.026, 0.804, 5.973], [8.621, 1.864, 11.321], [7.85, 9.579, 5.127], [8.034, 5.667, 9.836], [6.425, 9.243, 5.885], [7.815, 1.216, 8.341], [9.622, 6.257, 5.802], [5.628, 2.714, 8.621], [3.763, 8.73, 11.846], [3.098, 2.384, 10.632], [9.642, 5.726, 12.004], [0.784, 2.546, 5.282], [5.471, 4.987, 5.334], [0.204, 5.222, 5.102], [9.85, 6.064, 7.421], [6.178, 7.6, 9.312], [6.416, 1.467, 9.314], [5.303, 8.677, 11.268], [6.724, 6.075, 7.394], [6.717, 6.134, 8.998], [10.427, 4.597, 9.633], [4.588, 1.974, 10.946], [9.232, 4.92, 10.694], [9.876, 7.841, 5.456], [8.093, 5.905, 5.293], [1.941, 9.544, 8.866], [2.8, 4.302, 5.222], [1.184, 4.244, 7.295], [6.205, 9.077, 9.976], [5.616, 0.032, 9.468], [1.324, 6.703, 8.883], [2.224, 1.67, 9.448], [9.644, 0.8, 10.596], [4.638, 3.984, 8.926], [5.556, 5.141, 9.584], [3.598, 0.368, 7.507], [8.024, 10.09, 8.251], [1.537, 8.169, 9.652], [3.662, 7.919, 13.208], [4.524, 2.376, 5.817], [1.084, 0.961, 5.586], [5.212, 10.276, 5.501], [9.383, 9.387, 5.697], [8.085, 10.376, 13.358], [8.916, 3.409, 11.155], [2.23, 2.123, 12.0], [1.238, 4.073, 5.683], [2.177, 0.593, 8.295], [4.113, 4.438, 7.474], [4.628, 9.242, 15.952], [6.049, 7.687, 5.486], [2.746, 8.001, 10.758], [2.629, 0.649, 5.105], [7.84, 9.418, 9.75], [1.926, 4.796, 15.153], [6.734, 9.429, 7.487], [9.28, 9.691, 7.302], [1.032, 0.646, 7.173], [7.09, 1.742, 10.77], [3.353, 3.877, 9.948], [0.122, 8.641, 10.386], [10.432, 10.447, 5.004], [4.257, 4.004, 5.917], [1.404, 6.132, 14.336], [8.492, 1.423, 12.867], [10.128, 9.888, 11.292], [9.023, 9.399, 12.384], [0.467, 5.274, 8.315], [2.222, 0.627, 12.696], [8.611, 10.232, 14.855], [0.889, 10.328, 12.226], [6.55, 6.152, 5.8], [5.858, 10.312, 22.199], [8.323, 8.893, 20.857], [3.308, 10.436, 22.312], [0.488, 4.057, 15.319], [10.264, 6.712, 17.83], [0.606, 1.842, 20.256], [3.742, 5.393, 18.275], [10.831, 10.464, 22.356], [10.159, 1.889, 22.003], [5.076, 3.824, 17.384], [0.552, 8.599, 20.242], [8.404, 5.085, 16.864], [9.926, 5.227, 21.87], [4.887, 0.554, 17.729], [3.033, 3.972, 14.304], [9.756, 9.058, 17.074], [7.459, 2.037, 16.529], [7.671, 3.416, 19.001], [3.419, 7.093, 22.24], [8.347, 5.041, 20.686], [3.698, 0.565, 15.983], [0.923, 3.552, 22.149], [8.792, 6.919, 22.33], [7.079, 10.497, 20.63], [2.39, 3.637, 18.646], [2.838, 5.328, 16.42], [5.611, 5.63, 20.16], [4.837, 3.924, 15.215], [5.887, 1.837, 20.394], [8.422, 10.624, 16.849], [4.562, 8.775, 21.751], [2.252, 3.548, 20.624], [9.872, 5.446, 14.005], [3.075, 8.802, 20.337], [1.964, 10.499, 20.706], [5.134, 5.834, 14.855], [4.614, 1.589, 22.003], [1.095, 1.972, 18.037], [2.257, 6.9, 18.632], [9.984, 8.568, 21.908], [0.732, 6.979, 22.212], [5.733, 8.931, 19.946], [3.153, 5.34, 20.396], [2.397, 1.849, 16.65], [6.14, 2.279, 23.011], [6.278, 2.308, 18.242], [7.902, 6.807, 18.853], [9.01, 3.499, 22.712], [7.288, 6.867, 20.813], [9.184, 5.001, 18.778], [8.398, 1.409, 21.282], [0.408, 5.272, 20.168], [4.682, 5.476, 21.905], [5.467, 9.013, 17.809], [3.463, 10.326, 11.982], [7.408, 10.905, 18.631], [4.843, 1.759, 14.986], [3.838, 3.553, 22.074], [10.021, 1.361, 16.789], [4.692, 7.114, 17.622], [10.268, 3.569, 17.925], [5.911, 7.305, 22.187], [3.092, 1.684, 20.482], [2.046, 7.003, 20.642], [8.57, 7.236, 16.914], [2.031, 8.637, 16.386], [6.37, 4.832, 22.691], [1.513, 10.453, 18.654], [0.996, 8.437, 18.012], [8.669, 3.981, 14.376], [9.097, 3.283, 16.186], [7.2, 3.346, 21.772], [9.112, 6.976, 14.932], [6.541, 10.218, 13.128], [2.381, 0.431, 14.255], [7.203, 8.814, 16.92], [0.43, 8.898, 14.523], [4.939, 5.678, 12.325], [5.546, 1.609, 12.872], [3.713, 7.38, 15.448], [5.748, 3.638, 13.442]]}, "run_times": ["melt and quench of 2 cells with the learned potential PET-MAD, 64 runs (153 atoms): 1,870 to 5,090 s each on 4 vCPUs (AMD EPYC, Intel Xeon).", "r²SCAN relaxation, 128 runs (153 atoms): 103 to 1,250 s each on 16 vCPUs (AMD EPYC, Intel Xeon).", "HSE06 single point, 4 runs (153 atoms): 381 to 768 s each on 16 vCPUs (AMD EPYC, Intel Xeon)."]}